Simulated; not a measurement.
{"material": "amorphous Zr₅₃Si₄₇ oxide", "nominal_atomic_percent": {"O": 66.67, "Si": 15.67, "Zr": 17.67}, "how_its_cells_were_made": "The learned potential PET-MAD-S 1.6 cooled 6 melts of about 102 atoms (starting temperature 4000 to 4300 K) at 88 to 95 K/ps, with its pressure corrected to DFT's, to 45% of their starting temperature, and then to 300 K in a few ps. VASP, in r²SCAN+rVV10 without spin, then relaxed each glass's atoms and volume at 0 K. Springs kept the hot anions from pairing. So fast a quench leaves more disorder than a real glass has, and the composition may really crystallise or unmix.", "cell": "Number 6 of 6. One cell's values scatter about the glass's.", "atoms_in_the_cell": {"O": 68, "Si": 16, "Zr": 18}, "structure": {"method": "A learned potential's quench, last relaxed in r²SCAN+rVV10 by our DFT code.", "cubic_cell_side_angstrom": 11.149, "positions_angstrom": {"O": [[7.92, 3.36, 0.89], [5.39, 11.09, 10.78], [1.42, 6.8, 10.33], [1.47, 6.39, 6.26], [8.17, 9.22, 7.12], [3.19, 0.77, 7.33], [4.75, 7.65, 3.12], [0.32, 7.77, 1.37], [5.95, 8.38, 5.62], [8.68, 1.6, 2.67], [8.65, 0.7, 0.04], [4.05, 2.8, 5.57], [3.76, 0.1, 4.55], [0.89, 1.81, 7.11], [7.62, 6.06, 4.57], [2.95, 7.61, 1.23], [8.93, 4.1, 3.33], [3.28, 1.98, 9.78], [7.89, 6.46, 0.5], [1.66, 9.41, 11.04], [1.62, 4.34, 4.82], [9.82, 10.55, 3.49], [6.62, 2.86, 3.25], [3.37, 6.93, 8.4], [5.65, 4.47, 7.48], [0.83, 8.72, 7.96], [10.26, 5.47, 5.17], [10.32, 6.92, 8.35], [0.94, 6.6, 3.66], [7.7, 3.88, 9.52], [1.58, 3.9, 10.74], [2.53, 9.2, 3.32], [2.1, 1.68, 1.2], [1.05, 10.83, 4.95], [8.33, 1.48, 8.58], [4.25, 3.12, 2.09], [6.35, 8.68, 0.32], [4.73, 4.31, 10.61], [10.55, 10.74, 7.41], [5.95, 8.05, 8.11], [4.29, 6.48, 5.99], [5.56, 10.38, 7.06], [0.45, 4.67, 8.23], [3.4, 9.73, 8.55], [10.7, 2.36, 9.22], [1.26, 0.24, 9.43], [10.35, 9.77, 10.01], [4.4, 9.82, 1.66], [8.12, 8.08, 9.65], [6.84, 1.93, 5.85], [10.03, 4.57, 10.49], [9.03, 3.49, 7.11], [9.61, 6.57, 2.88], [6.9, 10.72, 1.9], [7.96, 6.15, 7.83], [0.34, 1.41, 3.12], [10.79, 2.7, 0.88], [9.87, 1.2, 5.26], [6.08, 5.04, 1.98], [8.89, 8.87, 0.98], [2.74, 9.36, 6.01], [2.95, 4.21, 7.86], [7.23, 10.49, 5.02], [5.52, 1.66, 8.12], [0.32, 5.16, 1.58], [4.82, 4.78, 4.17], [6.15, 6.23, 9.72], [0.02, 0.11, 0.81]], "Si": [[7.09, 7.14, 8.72], [0.73, 5.7, 5.0], [8.06, 3.08, 2.46], [6.81, 9.58, 6.33], [1.6, 7.86, 0.36], [5.78, 10.12, 0.88], [2.58, 10.17, 4.61], [0.55, 10.47, 10.56], [0.57, 1.49, 1.54], [11.14, 6.56, 2.35], [9.05, 5.58, 4.04], [5.36, 3.92, 2.91], [7.82, 8.03, 0.15], [3.67, 8.56, 2.34], [0.12, 4.21, 0.3], [10.89, 0.37, 4.21]], "Zr": [[5.7, 6.69, 4.53], [9.56, 5.0, 8.44], [1.55, 10.6, 7.49], [3.29, 3.01, 0.34], [4.22, 8.39, 7.19], [7.93, 1.02, 4.5], [3.35, 4.59, 5.78], [1.23, 6.67, 8.29], [4.71, 1.08, 6.05], [10.03, 1.58, 7.41], [6.74, 4.94, 0.09], [4.49, 5.26, 8.81], [4.37, 0.31, 9.09], [1.56, 2.84, 8.63], [7.0, 2.96, 7.69], [8.9, 10.71, 1.6], [9.87, 8.96, 8.28], [8.99, 2.38, 10.36]]}}, "density": {"method": "The volume that VASP's r²SCAN+rVV10 gave after the learned potential's quench.", "known_error": "It was 4% from the measured density (root mean square) in 45 oxide glasses and dense films.", "g_per_cm3": 3.81}, "thermal_conductivity": {"method": "Calculated by the harmonic theory of Allen and Feldman, in r²SCAN+rVV10 without spin, by our plane-wave PAW DFT code. That relaxed the cell's atoms again at its volume, to 0.003 eV/Å, and found its force constants by perturbation theory, at 500 eV and Γ. They were interpolated to 4×4×4 wavevectors, with the long-ranged forces of the Born charges. A mode's diffusivity sums its couplings to the others by the heat flux, and we gave that sum's delta function a Gaussian's standard deviation of 1.3 meV, which is four spacings of the lower half of the modes. The modes have Bose–Einstein statistics, and the structure is frozen at every temperature. Anharmonicity, the long free paths of sound waves, any electrons' heat and a film's interfaces are left out.", "known_error": "It usually reads low, and it failed its check on films. For about 55 bulk oxide glasses at room temperature, it gave a median 0.8 of the measured value, and 0.65 to 1.1 for eight in ten. About a quarter of those were measured as diffusivities, which we multiplied by our own heat capacities. For 19 oxide and nitride films the median was 0.8 too, but that range was 0.5 to 1.6, and it predicted the changes between one laboratory's films no better than assuming none. In–Zn and In–Ga–Zn oxides read 0.45 to 0.75, and no oxide of Hf or Zr could be checked. Other temperatures are nearly unchecked, and the cold values can be much lower still, as Si₃N₄'s was at 100 K.", "at_300_k_w_per_m_k": 0.831, "along_x_y_and_z_at_300_k_w_per_m_k": [0.919, 0.812, 0.762], "by_temperature_w_per_m_k": {"100 K": 0.424, "150 K": 0.583, "200 K": 0.693, "250 K": 0.772, "300 K": 0.831, "400 K": 0.909, "500 K": 0.956, "600 K": 0.985}}, "dielectric_response": {"method": "Perturbation theory in r²SCAN+rVV10 by our DFT code, on a shifted 2×2×2 mesh, with the ions' part from the harmonic modes at Γ. One soft mode can dominate that part in a cell.", "known_error": "These weren't themselves checked against measurements. In 356 oxide cells both constants were a median 2% above those of a method in VASP, whose static constant erred by about 25% against measured oxides. That one was 1.6 to 1.8 times too high for five of nine films with much La or Zr, and only 0.4 to 0.6 of the four highest measured constants, those of Nb₂O₅, SrTa₂O₆, LaLuO₃ and a bismuth borate.", "electronic_dielectric_constant": 3.32, "static_dielectric_constant": 12.3, "mean_born_charges_e": {"O": -2.11, "Si": 3.55, "Zr": 4.82}}, "run_times": ["r²SCAN+rVV10 relaxation, perturbation theory with a field and Allen–Feldman sums in our DFT code (102 atoms): 493 s on 16 vCPUs (AMD EPYC)."]}